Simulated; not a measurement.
{"material": "amorphous SiO₂/largely crystalline HfO₂ with an oxide layer of 50% Mg and 50% Rb", "family": "dipole layers between amorphous silica and largely crystalline hafnia", "design": {"dopant": "Rb", "codopant": "Mg", "share": 50}, "added_cations_1e14_per_cm2": {"Mg": 3.63, "Rb": 3.63}, "method": "Learned potentials made this structure. NEP89 quenched the two films, and PET-MAD relaxed them, and then, with every mass set to 25 u, melted the middle of the stack at 5000 K, held it at 3200 K for 4.5 ps, cooled it to 1400 K in 9 ps and then to 100 K, and relaxed it. r²SCAN at 500 eV (PAW, Γ point, dipole correction) then relaxed it for up to 12 steps, towards 0.12 eV/Å. Atoms tagged 0 stayed where the potentials put them, and those tagged 2 moved as one body. The undoped stacks' and crystalline oxides' values were calculated beforehand in the DFT code, with the same PAW files. A threshold shift is the vacuum step of a blank, which is the same stack with a layer of HfO₂, less this stack's.", "check_against_measurements": "This method missed its check: for six elements, differences between mean shifts were 0.32 V off, where 0.25 was allowed and predicting no change gives 0.44. That supports a large change's direction, and not its size. The other quantities are unchecked. No measured shift was compared for Rb.", "limits": "There is no silicon channel, gate metal or fixed charge, and the layer was put at the interface by hand. The potentials have no explicit long-range electrostatics. PET-MAD's energies favour large dipoles more than r²SCAN's do, so it probably exaggerates differences between layers. The slab's free faces can set its gap. The melt's height is fixed by an assumed volume for each oxide, which the added thickness mostly repeats.", "note": "This is one small glass. Its step scatters from glass to glass by 0.6 to 1.2 V, depending on the layer, so only the mean of many is a prediction. A state's shares are as the DFT code divides it among the atoms, and another division would give other shares.", "zero_of_the_shifts": "The blank only adds HfO₂ to HfO₂, which should shift nothing, yet its vacuum step lies 0.26 ± 0.05 V from that of the stack with no layer, for an unknown cause. So the zero of these shifts is unsure by about that much, and those from the blank were mostly more negative than the measured ones.", "threshold_shift_of_all_cells_V": {"mean": -1.329, "standard_error": 0.092, "cells": 126, "mean_from_the_stack_with_no_layer": -1.071}, "r2SCAN": {"vacuum_step_hafnia_less_silica_eV": -0.136, "slab_gap_eV": 3.916, "highest_filled_state_shares": {"Si": 0.0, "O": 0.95, "Hf": 0.05, "Mg": 0.0, "Rb": 0.0}, "lowest_empty_state_shares": {"Si": 0.25, "O": 0.63, "Hf": 0.01, "Mg": 0.02, "Rb": 0.08}, "threshold_shift_V": -2.266, "largest_force_left_eV_per_angstrom": 0.279, "dopants": {"Mg": {"effective_coordination_number": 4.04, "oxygen_bond_angstrom": 2.042, "share_of_its_oxygens_on_Si": 0.59, "share_of_its_oxygens_on_Hf": 0.65}, "Rb": {"effective_coordination_number": 5.89, "oxygen_bond_angstrom": 2.947, "share_of_its_oxygens_on_Si": 0.86, "share_of_its_oxygens_on_Hf": 0.29}}, "Si_O_Si_bridges": 42, "oxygens_on_one_Si": 12, "O_O_bonds": 0}, "structure_from_the_learned_potentials": {"cell_angstrom": [10.5, 10.5, 29.0], "elements": "Si O O O O O Si Si Si O O Si O O O O Si O Si O O Si Si O O O Si O O Si O O Si Si O Si O Si O O Si Si Si O O O O O Si O O O O O O O O O Si O O O Si O Si O Si O O O Si O Hf Hf Hf O O O O O O O O O O O O Hf Hf Hf O O Hf Hf Hf O Hf Hf O Hf Hf O O O O O Hf O O O Hf Hf O Hf O O O Hf O Hf O O O O O O O O Hf O O O O O O Hf Hf Hf O Hf O O O O Mg Mg Mg O O Mg Rb O Rb O Rb Rb O O", "tags": "11100010111010010101100000010100011110001100100101010010101101101001010122221122211221111112112221212121112211112111221221111222221221212221112211111111111111", "positions_angstrom": [[8.115, 5.548, 11.608], [8.935, 5.331, 10.141], [5.366, 9.292, 10.358], [1.648, 9.165, 5.876], [3.771, 7.743, 5.498], [7.476, 1.032, 6.139], [2.228, 5.194, 14.023], [8.667, 5.42, 8.552], [6.466, 5.666, 15.23], [1.708, 1.369, 12.509], [3.877, 2.899, 17.048], [5.131, 8.196, 6.285], [7.622, 1.413, 13.961], [7.151, 5.95, 8.432], [3.136, 3.356, 7.441], [5.742, 5.751, 13.727], [9.757, 3.975, 6.53], [7.796, 4.118, 12.233], [4.71, 3.02, 7.413], [3.313, 0.979, 10.203], [2.176, 4.178, 9.787], [0.182, 9.459, 6.492], [2.316, 7.725, 6.194], [6.136, 0.165, 8.161], [9.752, 8.157, 6.155], [8.655, 4.036, 7.718], [6.038, 0.501, 6.602], [2.888, 9.562, 11.802], [9.465, 2.635, 5.725], [3.11, 4.342, 11.213], [4.958, 1.707, 6.475], [1.26, 6.576, 5.775], [10.224, 6.617, 6.34], [4.127, 8.707, 11.141], [3.183, 4.086, 14.768], [4.626, 1.97, 10.298], [5.293, 5.007, 16.151], [5.891, 5.716, 7.443], [1.317, 1.88, 8.743], [0.708, 3.971, 7.247], [6.51, 10.366, 9.761], [4.446, 3.622, 15.729], [0.189, 0.71, 8.902], [9.818, 6.382, 7.911], [9.129, 6.424, 12.481], [0.458, 9.828, 8.068], [9.933, 0.17, 5.776], [5.966, 1.17, 10.675], [9.016, 1.282, 6.492], [2.065, 4.627, 12.446], [6.062, 6.858, 6.269], [0.649, 0.222, 10.42], [9.345, 1.273, 8.113], [4.539, 5.926, 8.335], [4.205, 5.54, 11.423], [2.402, 7.455, 7.804], [6.702, 6.388, 11.362], [9.585, 5.311, 5.602], [2.141, 0.515, 11.287], [4.09, 3.064, 11.375], [4.741, 8.423, 7.856], [4.699, 7.859, 12.461], [8.163, 8.194, 15.9], [5.104, 2.772, 8.958], [5.36, 6.319, 12.253], [5.697, 9.625, 5.779], [1.774, 3.389, 8.312], [3.38, 7.674, 10.121], [5.662, 4.224, 6.844], [7.84, 4.76, 15.135], [3.788, 7.325, 8.611], [7.979, 9.94, 10.058], [4.325, 4.444, 23.062], [7.825, 9.696, 23.08], [6.074, 1.779, 21.965], [7.825, 0.664, 21.688], [2.654, 6.984, 19.889], [2.652, 6.312, 17.112], [6.076, 8.402, 23.449], [4.326, 3.191, 21.477], [7.828, 8.446, 21.495], [6.915, 7.1, 15.749], [1.694, 0.37, 17.559], [6.072, 5.591, 23.495], [6.071, 0.345, 23.501], [7.378, 0.906, 17.032], [6.085, 1.966, 19.858], [3.386, 9.897, 16.944], [4.762, 9.307, 19.595], [1.22, 7.157, 16.059], [7.693, 5.81, 18.55], [4.325, 0.663, 21.68], [9.078, 4.517, 17.682], [0.9, 3.193, 19.216], [4.324, 9.698, 23.077], [0.824, 0.665, 21.681], [0.824, 4.445, 23.068], [3.924, 6.136, 18.63], [4.327, 8.443, 21.494], [6.51, 0.617, 15.321], [7.823, 4.444, 23.066], [10.043, 4.689, 19.487], [2.575, 0.348, 23.498], [5.505, 2.67, 14.951], [4.596, 10.088, 15.301], [5.778, 7.282, 19.793], [2.576, 7.034, 21.974], [9.571, 3.152, 23.441], [5.011, 4.468, 19.064], [4.509, 0.506, 18.29], [4.287, 2.522, 18.997], [0.782, 6.41, 19.102], [9.578, 8.404, 23.451], [7.746, 7.747, 19.204], [10.442, 6.031, 17.289], [0.927, 8.29, 18.101], [7.825, 5.919, 21.682], [9.574, 1.782, 21.969], [4.241, 8.312, 17.928], [9.576, 7.035, 21.976], [2.576, 5.592, 23.495], [2.761, 9.766, 19.833], [9.765, 1.074, 19.61], [9.599, 7.312, 19.905], [2.514, 2.014, 19.814], [2.576, 3.152, 23.433], [0.82, 3.192, 21.483], [9.576, 0.347, 23.502], [2.575, 1.781, 21.964], [7.824, 3.192, 21.48], [0.052, 3.138, 17.447], [9.574, 5.592, 23.495], [0.826, 5.917, 21.681], [9.57, 7.6, 15.283], [0.825, 8.442, 21.494], [7.752, 1.102, 18.915], [0.825, 9.699, 23.076], [6.075, 7.034, 21.974], [6.074, 3.15, 23.434], [1.012, 10.003, 19.163], [2.176, 4.671, 19.038], [2.187, 8.882, 15.594], [4.326, 5.917, 21.677], [2.575, 8.404, 23.448], [9.403, 5.884, 14.296], [3.554, 8.546, 14.196], [7.09, 3.223, 13.778], [8.308, 8.494, 17.476], [7.924, 3.1, 18.472], [6.917, 4.258, 19.676], [8.776, 9.745, 12.624], [7.584, 9.424, 15.052], [10.17, 2.92, 11.577], [2.72, 6.723, 14.228], [1.094, 1.866, 15.234], [0.245, 7.779, 10.265], [6.776, 9.758, 19.392], [0.747, 5.32, 14.708]]}, "structure_after_r2SCAN": {"cell_angstrom": [10.5, 10.5, 29.0], "elements": "Si O O O O O Si Si Si O O Si O O O O Si O Si O O Si Si O O O Si O O Si O O Si Si O Si O Si O O Si Si Si O O O O O Si O O O O O O O O O Si O O O Si O Si O Si O O O Si O Hf Hf Hf O O O O O O O O O O O O Hf Hf Hf O O Hf Hf Hf O Hf Hf O Hf Hf O O O O O Hf O O O Hf Hf O Hf O O O Hf O Hf O O O O O O O O Hf O O O O O O Hf Hf Hf O Hf O O O O Mg Mg Mg O O Mg Rb O Rb O Rb Rb O O", "tags": "11100010111010010101100000010100011110001100100101010010101101101001010122221122211221111112112221212121112211112111221221111222221221212221112211111111111111", "positions_angstrom": [[8.076, 5.707, 11.527], [8.888, 5.239, 10.138], [5.44, 9.378, 10.346], [1.648, 9.165, 5.876], [3.771, 7.743, 5.498], [7.476, 1.032, 6.139], [1.949, 5.425, 13.707], [8.667, 5.42, 8.552], [5.994, 5.737, 15.141], [1.608, 1.412, 12.432], [3.294, 2.916, 16.688], [5.131, 8.196, 6.285], [7.246, 1.63, 13.661], [7.151, 5.95, 8.432], [3.136, 3.356, 7.441], [5.557, 5.537, 13.534], [9.757, 3.975, 6.53], [8.068, 4.473, 12.583], [4.71, 3.02, 7.413], [3.296, 0.972, 10.177], [2.114, 4.24, 9.682], [0.182, 9.459, 6.492], [2.316, 7.725, 6.194], [6.136, 0.165, 8.161], [9.752, 8.157, 6.155], [8.655, 4.036, 7.718], [6.038, 0.501, 6.602], [2.95, 9.609, 11.817], [9.465, 2.635, 5.725], [2.922, 4.355, 11.139], [4.958, 1.707, 6.475], [1.26, 6.576, 5.775], [10.224, 6.617, 6.34], [4.204, 8.77, 11.112], [2.751, 4.237, 14.506], [4.556, 2.015, 10.298], [4.758, 5.106, 15.976], [5.891, 5.716, 7.443], [1.317, 1.88, 8.743], [0.708, 3.971, 7.247], [6.526, 10.505, 9.78], [3.961, 3.715, 15.468], [0.189, 0.71, 8.902], [9.818, 6.382, 7.911], [8.91, 6.876, 12.214], [0.458, 9.828, 8.068], [9.933, 0.17, 5.776], [5.92, 1.273, 10.704], [9.016, 1.282, 6.492], [1.751, 4.674, 12.206], [6.062, 6.858, 6.269], [0.671, 0.159, 10.389], [9.345, 1.273, 8.113], [4.539, 5.926, 8.335], [4.0, 5.566, 11.27], [2.402, 7.455, 7.804], [6.52, 6.14, 11.191], [9.585, 5.311, 5.602], [2.11, 0.533, 11.26], [3.946, 3.102, 11.336], [4.741, 8.423, 7.856], [4.8, 7.858, 12.338], [7.57, 8.323, 15.578], [5.104, 2.772, 8.958], [5.187, 6.255, 12.119], [5.697, 9.625, 5.779], [1.774, 3.389, 8.312], [3.413, 7.784, 10.088], [5.662, 4.224, 6.844], [7.404, 4.875, 15.222], [3.788, 7.325, 8.611], [8.028, 10.248, 10.107], [3.558, 4.402, 22.632], [7.058, 9.654, 22.65], [5.308, 1.737, 21.535], [7.058, 0.622, 21.258], [1.908, 6.923, 19.463], [2.041, 6.347, 16.698], [5.31, 8.36, 23.019], [3.559, 3.148, 21.047], [7.062, 8.403, 21.064], [6.291, 7.265, 15.431], [1.024, 0.327, 17.122], [5.306, 5.549, 23.064], [5.305, 0.303, 23.071], [6.685, 0.93, 16.654], [5.314, 1.955, 19.453], [2.795, 10.003, 16.495], [4.027, 9.356, 19.208], [0.534, 7.335, 15.905], [6.947, 5.876, 18.087], [3.558, 0.621, 21.25], [8.317, 4.514, 17.227], [0.066, 3.114, 18.81], [3.558, 9.656, 22.647], [0.058, 0.622, 21.25], [0.058, 4.403, 22.637], [3.269, 6.197, 18.237], [3.56, 8.401, 21.063], [5.997, 0.745, 14.883], [7.057, 4.401, 22.635], [9.256, 4.633, 19.108], [1.808, 0.306, 23.068], [5.077, 2.817, 14.702], [4.071, 10.229, 14.902], [5.012, 7.29, 19.342], [1.81, 6.991, 21.544], [8.805, 3.11, 23.01], [4.282, 4.505, 18.72], [3.742, 0.545, 17.963], [3.517, 2.578, 18.681], [0.032, 6.28, 18.772], [8.811, 8.362, 23.02], [7.016, 7.784, 18.797], [9.773, 5.974, 16.92], [0.214, 8.262, 17.747], [7.059, 5.877, 21.252], [8.807, 1.74, 21.539], [3.537, 8.411, 17.506], [8.81, 6.993, 21.545], [1.81, 5.55, 23.065], [2.013, 9.738, 19.491], [9.026, 1.178, 19.22], [8.837, 7.27, 19.491], [1.712, 1.951, 19.39], [1.809, 3.11, 23.002], [0.054, 3.149, 21.053], [8.809, 0.305, 23.072], [1.808, 1.739, 21.533], [7.058, 3.15, 21.05], [-0.752, 3.111, 17.008], [8.808, 5.55, 23.065], [0.06, 5.874, 21.251], [8.966, 7.689, 14.994], [0.059, 8.4, 21.063], [7.005, 1.155, 18.536], [0.058, 9.656, 22.646], [5.309, 6.992, 21.543], [5.307, 3.108, 23.004], [0.332, 10.032, 18.763], [1.376, 4.575, 18.613], [1.647, 8.869, 15.16], [3.56, 5.875, 21.246], [1.808, 8.362, 23.017], [9.022, 5.938, 13.976], [3.15, 8.654, 13.853], [6.768, 3.473, 13.704], [7.707, 8.632, 17.148], [7.128, 3.141, 18.062], [6.212, 4.353, 19.27], [8.796, 9.64, 12.653], [7.058, 9.542, 14.668], [9.283, 2.231, 11.568], [2.743, 6.787, 13.56], [0.711, 2.173, 14.97], [0.512, 7.537, 10.444], [6.038, 9.779, 18.985], [0.461, 5.727, 14.329]]}, "run_times": ["melt and quench of 2 cells with the learned potential PET-MAD, 64 runs (158 atoms): 4,064 to 5,571 s each on 4 vCPUs (AMD EPYC).", "r²SCAN relaxation, 126 runs (158 atoms): 115 to 1,168 s each on 16 vCPUs (AMD EPYC, Intel Xeon).", "HSE06 single point, 4 runs (158 atoms): 514 to 966 s each on 16 vCPUs (AMD EPYC, Intel Xeon)."]}